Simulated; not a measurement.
{"formula": "NbRh3", "space_group": "Pm-3m", "property": "plasma frequency and Fermi velocity", "method": {"name": "r²SCAN", "program": "The DFT code and BoltzTraP2 26.3.1", "known_error": "In our tests on 28 metals, its plasma frequencies missed the measured ones by 13% in the median and were mostly too high, most of all in the magnets Fe and FeSn, at 1.7 and 2.6 times the measured."}, "notes": ["BoltzTraP2 interpolated the bands from 140 irreducible k-points. The sums over the Fermi surface are at 300 K, without spin–orbit coupling. The plasma frequency is Drude's, unscreened. All electrons are taken to have one mean free path λ, which isn't calculated. Correlations that make electrons heavier are left out.", "The remaining notes are on the crystal's structure and ground state.", "A real form can lie above another if it is made at high pressure or temperature. DFT can also misrank two forms, as r²SCAN puts rutile above anatase, and hcp Co above bcc."], "caution": "The crystal's structure or ground state is in some doubt; see the notes after the results.", "values": {"plasma_frequency_eV": 5.84, "rms_fermi_velocity_1e5_m_per_s": 6.15, "resistivity_times_mean_free_path_1e-16_ohm_m2": 9.43}, "structure": {"cell": {"a": 3.866}, "sites": [["Nb", "1a", 0, 0, 0], ["Rh", "3c", 0, 0.5, 0.5]], "relaxed_in": "r²SCAN", "starting_structure": "a measured one from the Crystallography Open Database"}, "ground_state": {"method": "r²SCAN", "program": "dft", "energy_above_hull_meV_per_atom": 7, "magnetic_order": "none"}, "notes_on_the_results": {"notes": ["The remaining notes are on the crystal's structure and ground state.", "The crystal lies 7 meV per atom above another structure of this formula, one from the Materials Project in space group P6_3/mmc."]}, "run_times": {"this_property": ["r²SCAN single point with band energies, 3 runs (4 atoms, 686 k-points): from 2 s (bands at 60 k-points) to 12 s (bands at 320 k-points) on 4 vCPUs (AMD EPYC), summing to 16 s.", "BoltzTraP2, band interpolation and Boltzmann transport, 2 runs (4 atoms): 9 s (5 bands, 60 irreducible k-points) and 10 s (6 bands, 140 irreducible k-points) on 4 vCPUs (AMD EPYC).", "Together these used 2.3 vCPU-minutes."]}}